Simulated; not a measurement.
{"formula": "Ba3TiO5", "space_group": "I4/mcm", "property": "lattice thermal conductivity", "of": {"temperature_K": 300}, "method": {"name": "harmonic phonons by finite displacements in r²SCAN", "program": "Our DFT code for the forces and phonopy 4.13 for the interpolation, with our own scripts for the force constants and sums", "known_error": "In our tests of r²SCAN, 11 of 136 crystals with a measured structure had an imaginary mode, and in 7 crystals whose lowest mode was at 20i to 73i cm⁻¹, VASP's lay within 9 cm⁻¹ of it."}, "notes": ["Wavevectors q are in the reciprocal axes of the conventional cell.", "The remaining notes are on the crystal's structure and ground state.", "In a wide-gap oxide of Ti, V, Nb, Ta, Mo or W, the gap in r²SCAN is typically 0 to 15% below the measured edge of absorption, by our tests."], "caution": "Some of these results are doubtful; see the notes after them.", "structure": {"cell": {"a": 7.31, "c": 11.895}, "sites": [["Ba", "4a", 0, 0, 0.25], ["Ba", "8h", 0.1799, 0.6799, 0], ["Ti", "4b", 0, 0.5, 0.25], ["O", "4c", 0, 0, 0], ["O", "16l", 0.1391, 0.6391, 0.3427]], "relaxed_in": "r²SCAN", "starting_structure": "a calculated one from the Materials Project"}, "values": {"conductivity_W_per_m_K": null}, "ground_state": {"method": "r²SCAN", "program": "our DFT code", "energy_above_hull_meV_per_atom": 0, "magnetic_order": "none"}, "notes_on_the_results": {"notes": ["No conductivity was calculated, since the Boltzmann equation needs every phonon to be real.", "There are imaginary modes at 3 of the 4 wavevectors that were calculated. The lowest calculated mode is 94i cm⁻¹ at the zone-boundary point q = (0, 0, 1). It has 89% of its kinetic energy on O and 11% on Ba. O moves furthest. So the crystal would distort at 0 K, unless zero-point motion prevents it. Heat can make such a structure stable, which harmonic phonons can't show."]}, "run_times": {"this_property": ["Our DFT code, r²SCAN single point (18 atoms, 4×4×4 k-mesh): 15 s on 4 vCPUs (AMD EPYC).", "Our DFT code, r²SCAN single point, 41 runs: from 12 s (18 atoms, 4×4×4 k-mesh) to 38 s (36 atoms, 32 k-points) on 16 vCPUs (AMD EPYC), summing to 17 min.", "Our DFT code, r²SCAN DFPT permittivity and Born charges with their ground state (18 atoms, 32 k-points, further k-points of its own for the field's response): 13 s on 16 vCPUs (AMD EPYC).", "phonopy, phonon spectrum and thermal properties from given force constants (18 atoms): 7 s on 4 vCPUs (Intel Xeon).", "phonopy, phonon density of states from given force constants (18 atoms): 3 s on 4 vCPUs (Intel Xeon).", "Together these used 4.5 vCPU-hours."]}}